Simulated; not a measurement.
{"formula": "CeAg2Si2", "space_group": "I4/mmm", "property": "plasma frequency and Fermi velocity", "method": {"name": "r²SCAN", "program": "The DFT code and BoltzTraP2 26.3.1", "known_error": "In our tests on 28 metals, its plasma frequencies missed the measured ones by 13% in the median and were mostly too high, most of all in the magnets Fe and FeSn, at 1.7 and 2.6 times the measured."}, "notes": ["BoltzTraP2 interpolated the bands from 179 irreducible k-points. The sums over the Fermi surface are at 300 K, without spin–orbit coupling. The plasma frequency is Drude's, unscreened. All electrons are taken to have one mean free path λ, which isn't calculated. Correlations that make electrons heavier are left out.", "These are the figures of the magnetic order that is given, and can change much with that order.", "Where Ce's 4f states lie at the Fermi level, their correlation can make the real velocity and plasma frequency far lower.", "The remaining notes are on the crystal's structure and ground state.", "r²SCAN leaves the 4f electron of trivalent Ce at the Fermi level, which can make an insulator a metal. A partly filled 4f shell has several states in r²SCAN, and a calculation can end in one that is up to 0.1 eV per atom above the lowest.", "r²SCAN can give a metal moments that are too large, or that the real one lacks, and can choose the wrong order."], "caution": "The crystal's structure or ground state is in some doubt; see the notes after the results.", "values": {"plasma_frequency_eV": 3.54, "rms_fermi_velocity_1e5_m_per_s": 5.87, "resistivity_times_mean_free_path_1e-16_ohm_m2": 23.6, "lowest_plasma_frequency_eV": 3.32, "highest_plasma_frequency_eV": 3.65, "resistivity_times_mean_free_path_along_best_axis_1e-16_ohm_m2": 23.1, "resistivity_times_mean_free_path_along_worst_axis_1e-16_ohm_m2": 24.7}, "structure": {"cell": {"a": 4.239, "c": 10.719}, "sites": [["Ce", "2a", 0, 0, 0], ["Ag", "4d", 0, 0.5, 0.25], ["Si", "4e", 0, 0, 0.3915]], "relaxed_in": "r²SCAN", "starting_structure": "a measured one from the Crystallography Open Database"}, "ground_state": {"method": "r²SCAN", "program": "dft", "energy_above_hull_meV_per_atom": 0, "magnetic_order": "antiferromagnetic", "kind_of_order_is_decided_in_this_method": false}, "notes_on_the_results": {"notes": ["The plasma frequency is 3.65 eV in the ab plane and 3.32 along c, with a root mean square of 3.54. On their own k-mesh, these sums have 0.27 states per eV and atom at the Fermi level.", "The resistivity times λ is 23.1 × 10⁻¹⁶ Ω m² in the ab plane and 24.7 along c, with a harmonic mean of 23.6.", "The remaining notes are on the crystal's structure and ground state.", "The magnetic order is undecided, since the states that were compared may fill their orbitals differently."]}, "run_times": {"this_property": ["r²SCAN single point with band energies, 5 runs (10 atoms, 576 k-points, spin-polarised): from 1.8 min (bands at 84 k-points) to 8.7 min (bands at 179 k-points) on 16 vCPUs (AMD EPYC), summing to 27 min.", "BoltzTraP2, band interpolation and Boltzmann transport, 2 runs (10 atoms, 10 bands): 5 s (179 irreducible k-points) and 6 s (84 irreducible k-points) on 4 vCPUs (AMD EPYC).", "Together these used 7.3 vCPU-hours."]}}